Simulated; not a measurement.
{"subject": "A step of wet etching: the Hf–O bond of Hf(OH)₃–OY(OH)₂(H₂O), attacked in water by OH⁻, with 3 further water molecules", "context": "The cluster is a free molecule that stands for one site of doped or mixed HfO₂, with no lattice to hold it. A metal starts with at most four neighbours here, fewer than it has in many solids, and so may react far more easily than its film. Its levels include its uptake of water, which is taken to be fast, so they aren't like for like with a nonmetal's. It can take up only the case's own few waters, which it shares with any second metal, so it may still have too few. The etchant is met in TMAH, KOH and ammonia baths. Clusters and etchants are crossed systematically, so this needn't be a workable etch, and one step's rate isn't a film's etch rate.", "cluster_smiles": "[OH][Y]([OH])(<-[OH2])[O:2][Hf:1]([OH])([OH])[OH]", "etchant_smiles": "[OH-:3]", "numbered_atoms": "1 is the centre, 2 leaves it, and 3 or an atom like it attacks. Protons on N, O, S and halogens are free to move, so the names are of the starting forms.", "total_charge": -1, "method": {"search": "A learned potential (OrbMol-v2), with a correction for the solvent that we fitted to DFT, searched at random for the complexes, intermediates and saddles, with protons passing directly or by way of the other molecules. It kept only paths on which the named etchant breaks the named bond, though a water may bind the centre too, and which leave the cluster's other bonds whole. So an attack by another of the molecules, on another bond or on a capping group may be faster. It also left out structures with a further bridge to a metal, which can be much lower. Most of that search ran on a quicker network that we taught to copy the potential, which then refined the lowest. A second search tried more of the waters on each metal, and other ways of sharing them and their protons, at the minima and saddles of the likelier paths, and a third did so again at those that then seemed to decide the barrier. DFT converged those that seemed clearly lower, and ωB97M-V chose among them. B3LYP-D4 binds each of a metal's ligands about 10 kJ/mol more weakly than ωB97M-V. That, and its liking for H₃O⁺, were then allowed for in choosing those forms, the paths and the side wells. All structures are closed shells, so no path by way of radicals, or of the solid's own electrons and holes, was searched.", "structures_and_vibrations": "B3LYP-D4 in PySCF, in a C-PCM continuum of water with SMD's radii (but at least 2 Å for metals), then converged the lowest candidates, followed each saddle downhill to both its ends by relaxations in short steps, and gave the vibrations, by differences of its forces. Its basis is def2-SVP on H to F, and def2-TZVP on heavier atoms without the main groups' f functions, with diffuse functions on N, chalcogens and halogens. Every structure, vibration and energy here is from DFT or beyond. ", "energies": "Final energies are single points by PySCF, in the def2-TZVPD basis with density fitting, in SMD's continuum of water at 25 °C, with SMD18's radii for Br and I and at least 2 Å for each metal. Elements past Kr have def2's scalar-relativistic core potentials, and there is no other relativity, no spin–orbit coupling and no counterpoise correction. The second continuum is C-PCM, with 1.2 times the van der Waals radii (1.32 Å for H, and at least 2.4 Å for metals) and no surface tensions. The values in a vacuum are on the same structures. There most ions with two or more negative charges don't bind their last electrons, which only the basis holds in. CCSD(T) is a composite estimate of its basis limit in a vacuum, with ωB97M-V's solvation energy added: Hartree–Fock in quadruple zeta, MP2's correlation extrapolated from triple and quadruple zeta (both by PySCF), and Psi4's DLPNO-CCSD(T) less its local MP2 in triple zeta, with its normal cut-offs, but for a tight one on pairs and looser ones on triples. The bases are jun-cc-pV(n+d)Z for H, B to F and Al to Cl, cc-pwCVnZ for the d block, and aug-cc-pwCVnZ less its highest diffuse shell for the heavier p block, with core potentials from Cu on. The d block's outer cores and the heavier p block's d shells are correlated, and other cores are frozen. On 14 small reactions of ours, the local approximation was 0.014 eV (0.6% of their mean size) from canonical CCSD(T) on average, and at most 0.04 eV (3%), and bound every complex a little too weakly.", "charges_and_bond_orders": "Charges, Wiberg's bond orders (both in intrinsic atomic orbitals) and frontier levels are ωB97M-V's in SMD. Atoms are numbered by their lines in that point's own structure, and angles are in degrees.", "free_energies": "A free energy adds to each method's energy the zero-point and thermal terms of a rigid rotor and harmonic oscillator, with Grimme's free-rotor entropy for soft modes, at 1 mol/L. Each state is the lowest arrangement that was found for it, with no symmetry number or entropy of conformers, so values are for one bond. Changes of conformer and of hydrogen bonds, the moves of protons away from an intermediate's centre or within the reactants' and products' complexes, and a metal's uptake of water are all taken to be fast.", "barriers_and_rates": "The barrier is the largest rise in free energy along the path, from the separate reactants, their complex, or any intermediate that is reached before that rise's top. B3LYP-D4, with estimated thermal terms, judges which minima off the path are so reached. But where such a minimum seemed deep enough to raise the barrier, and its way in lay within about 30 kJ/mol of that top, ωB97M-V at 25 °C settles it for all methods. Every method's barrier is along the path that is lowest by ωB97M-V, which needn't be its own lowest. Rates are Eyring's, with no tunnelling or recrossing. The continuum is that of pure water at 25 °C at every temperature, which is a rough stand-in for a hot or concentrated bath, and its own entropy is counted in the energy. Bringing molecules together costs a gas's entropy here, so a barrier from the separate reactants probably grows too fast with temperature, by roughly 15 kJ/mol in 100 K, and these rates give no reliable activation energy."}, "known_errors": "These calculations missed their check against measurements, in every method. On 31 measured rates of molecules in water, ωB97M-V's barriers are 13 kJ/mol (17%) off on average, which is over a hundredfold in rate. It orders 49 of 53 clearly different pairs of molecules' rates rightly, but its differences are about as far off as the measured ones are large. Against 19 etch rates of Si, Ge and their compounds, each taken as one site's barrier, it's 27 kJ/mol (30%) off, and orders only 16 of 21 clear pairs rightly, so it doesn't predict selectivities. Its 22 activation energies are 30 kJ/mol (51%) too low on average. No molecule tested an oxidation, fluoride's attack on Si, or any bond of Si or Ge but Si–O, and nothing tested HfO₂, ZrO₂, a low-k film or any III–V compound but AlN. For metals, ωB97M-V's barriers are 15 kJ/mol (29%) too low on average for eight exchanges on dissolved Al and Ga. Against nine etch rates of metals' oxides they are 44 (54%) too low, and order only 8 of 14 clear pairs rightly. Water's own path also runs in such a bath, so a barrier above water's doesn't mean that this etchant slows the step. In our own tests, three new searches in place of the one, with an earlier and less thorough way of following them up, moved 102 barriers by 4 kJ/mol (6%) on average, 13 of them by over 10, and by at most 26. Converging and vibrating the structures again in a triple-zeta basis on every atom moved 21 smaller cases' barriers by 1.2 kJ/mol (1.4%) on average, and by at most 4. The forces leave out the grid's response. Adding it, on a finer grid, moved 34 structures' free energies by 0.3 kJ/mol on average (0.4% of a typical barrier), and by at most 3.", "separate_reactants": {"about": "The zero of every level is the cluster alone at 1 mol/L, and the etchant together with its waters at 1 mol/L, each in the continuum. Its metal has taken up no more water there, so the other levels include any that it then binds.", "cluster": {"centre": "Hf6", "centre's_charge": 1.82, "centre's_neighbours": [{"atoms": "Hf6–O5", "group": "O(Y), which leaves", "length_ang": 1.913, "bond_order": 1.13, "charge": -0.88, "hydrogen_bonds_accepted": 0}, {"atoms": "Hf6–O7", "group": "OH", "length_ang": 2.011, "bond_order": 0.83, "charge": -0.89, "hydrogen_bonds_accepted": 0, "angle_from_the_leaving_atom": 111}, {"atoms": "Hf6–O8", "group": "OH", "length_ang": 2.039, "bond_order": 0.72, "charge": -0.85, "hydrogen_bonds_accepted": 1, "angle_from_the_leaving_atom": 103}, {"atoms": "Hf6–O9", "group": "OH", "length_ang": 2.008, "bond_order": 0.83, "charge": -0.89, "hydrogen_bonds_accepted": 0, "angle_from_the_leaving_atom": 112}], "highest_filled_eV": -10.388, "lowest_empty_eV": 0.471}, "etchant_with_its_waters": {"molecules": "OH⁻ + 3 H₂O", "highest_filled_eV": -9.85}}, "mechanism": "hydrolysis, in which the metal's uptake of water isn't counted as a step of its own", "lowest_path_found": [{"point": "the reactants' complex", "molecules": "HfYH₁₄O₁₁⁻", "free_energy_at_25_C_kJ_per_mol": {"ωB97M-V": -141.0, "PBE0-D3(BJ)": -103.9, "r²SCAN-D4": -125.0, "LC-ωPBE-D3(BJ)": -128.9, "ωB97M-V in C-PCM": -194.5}, "energy_without_thermal_terms_by_ωB97M-V_kJ_per_mol": -212.0, "centre": "Hf6", "centre's_charge": 1.67, "centre's_neighbours": [{"atoms": "Hf6–O5", "group": "OH(Y), which leaves", "length_ang": 2.185, "bond_order": 0.47, "charge": -0.83, "hydrogen_bonds_accepted": 0}, {"atoms": "Hf6–O7", "group": "OH", "length_ang": 2.09, "bond_order": 0.67, "charge": -0.95, "hydrogen_bonds_accepted": 0, "angle_from_the_leaving_atom": 82}, {"atoms": "Hf6–O8", "group": "OH", "length_ang": 2.135, "bond_order": 0.56, "charge": -0.88, "hydrogen_bonds_accepted": 1, "angle_from_the_leaving_atom": 85}, {"atoms": "Hf6–O9", "group": "OH", "length_ang": 2.073, "bond_order": 0.72, "charge": -0.93, "hydrogen_bonds_accepted": 0, "angle_from_the_leaving_atom": 171}, {"atoms": "Hf6–O10", "group": "OH", "length_ang": 2.147, "bond_order": 0.55, "charge": -0.89, "hydrogen_bonds_accepted": 1, "angle_from_the_leaving_atom": 87}, {"atoms": "Hf6–O12", "group": "OH", "length_ang": 2.079, "bond_order": 0.71, "charge": -0.93, "hydrogen_bonds_accepted": 0, "angle_from_the_leaving_atom": 97}]}, {"point": "saddle 1", "what": "Between the two ends of its descents, Hf6–O5 breaks.", "unstable_mode_per_cm": "74i", "that_mode_mostly_changes": ["O5–Hf6"], "free_energy_at_25_C_kJ_per_mol": {"ωB97M-V": -76.6, "PBE0-D3(BJ)": -49.4, "r²SCAN-D4": -68.5, "LC-ωPBE-D3(BJ)": -65.1, "ωB97M-V in C-PCM": -130.5}, "energy_without_thermal_terms_by_ωB97M-V_kJ_per_mol": -149.0, "centre": "Hf6", "centre's_charge": 1.74, "centre's_neighbours": [{"atoms": "Hf6–O5", "group": "OH(Y), which leaves", "length_ang": 3.207, "bond_order": 0.07, "charge": -0.9, "hydrogen_bonds_accepted": 1}, {"atoms": "Hf6–O7", "group": "OH", "length_ang": 2.103, "bond_order": 0.6, "charge": -0.88, "hydrogen_bonds_accepted": 1, "angle_from_the_leaving_atom": 78}, {"atoms": "Hf6–O8", "group": "OH", "length_ang": 2.023, "bond_order": 0.8, "charge": -0.94, "hydrogen_bonds_accepted": 0, "angle_from_the_leaving_atom": 57}, {"atoms": "Hf6–O9", "group": "OH", "length_ang": 2.062, "bond_order": 0.73, "charge": -0.92, "hydrogen_bonds_accepted": 0, "angle_from_the_leaving_atom": 85}, {"atoms": "Hf6–O10", "group": "OH", "length_ang": 2.025, "bond_order": 0.82, "charge": -0.89, "hydrogen_bonds_accepted": 0, "angle_from_the_leaving_atom": 166}, {"atoms": "Hf6–O12", "group": "OH", "length_ang": 2.115, "bond_order": 0.59, "charge": -0.88, "hydrogen_bonds_accepted": 1, "angle_from_the_leaving_atom": 91}], "other_imaginary_modes_counted_as_real_per_cm": ["61i"]}, {"point": "the products' complex", "molecules": "HfH₇O₆⁻ + YH₇O₅", "free_energy_at_25_C_kJ_per_mol": {"ωB97M-V": -100.0, "PBE0-D3(BJ)": -74.0, "r²SCAN-D4": -91.7, "LC-ωPBE-D3(BJ)": -92.5, "ωB97M-V in C-PCM": -152.1}, "energy_without_thermal_terms_by_ωB97M-V_kJ_per_mol": -169.0, "centre": "Hf6", "centre's_charge": 1.67, "centre's_neighbours": [{"atoms": "Hf6–O5", "group": "OH(Y), which leaves", "length_ang": 4.342, "bond_order": 0, "charge": -0.9, "hydrogen_bonds_accepted": 1}, {"atoms": "Hf6–O7", "group": "OH", "length_ang": 2.128, "bond_order": 0.58, "charge": -0.88, "hydrogen_bonds_accepted": 1}, {"atoms": "Hf6–O8", "group": "OH", "length_ang": 2.063, "bond_order": 0.72, "charge": -0.93, "hydrogen_bonds_accepted": 0}, {"atoms": "Hf6–O9", "group": "OH", "length_ang": 2.088, "bond_order": 0.68, "charge": -0.95, "hydrogen_bonds_accepted": 0}, {"atoms": "Hf6–O10", "group": "OH", "length_ang": 2.048, "bond_order": 0.75, "charge": -0.92, "hydrogen_bonds_accepted": 0}, {"atoms": "Hf6–O12", "group": "OH", "length_ang": 2.111, "bond_order": 0.6, "charge": -0.86, "hydrogen_bonds_accepted": 1}, {"atoms": "Hf6–O13", "group": "OH₂", "length_ang": 2.287, "bond_order": 0.34, "charge": -0.74, "hydrogen_bonds_accepted": 0}], "imaginary_modes_counted_as_real_per_cm": ["67i"]}], "barrier": {"at_25_C_kJ_per_mol": {"ωB97M-V": 64.5, "PBE0-D3(BJ)": 54.5, "r²SCAN-D4": 56.5, "LC-ωPBE-D3(BJ)": 63.8, "ωB97M-V in C-PCM": 64.0}, "range_over_the_methods_kJ_per_mol": 10.0, "that_range_as_percent_of_ωB97M-V's_barrier": 16, "by_ωB97M-V_it_runs": "from the reactants' complex to saddle 1", "its_parts_by_ωB97M-V_kJ_per_mol": {"energy_in_a_vacuum": 36.7, "the_continuum": 26.3, "zero_point_energy": 0.4, "thermal_enthalpy": -2.0, "minus_T_times_entropy": 3.0}, "the_same_rise_by_the_structures'_B3LYP-D4_kJ_per_mol": 49.8}, "rates": [{"celsius": 25, "barrier_by_ωB97M-V_kJ_per_mol": 64.5, "log10_of_the_rate_per_second_with_1_mol_per_L_of_etchant": {"ωB97M-V": 1.5, "PBE0-D3(BJ)": 3.2, "r²SCAN-D4": 2.9, "LC-ωPBE-D3(BJ)": 1.6, "ωB97M-V in C-PCM": 1.6}}, {"celsius": 80, "barrier_by_ωB97M-V_kJ_per_mol": 65.1, "log10_of_the_rate_per_second_with_1_mol_per_L_of_etchant": {"ωB97M-V": 3.2, "PBE0-D3(BJ)": 4.7, "r²SCAN-D4": 4.4, "LC-ωPBE-D3(BJ)": 3.3, "ωB97M-V in C-PCM": 3.3}}], "net_reaction": {"about": "That bond's reaction with the neutral reagent, between separate molecules in the continuum with no explicit water, each at 1 mol/L but for water, which is pure. Against eight measured equilibria, ωB97M-V's net reactions are 28 kJ/mol (109%) too favourable for the four in which HF replaces a borate's OH, and 6 (47%) off on average for the rest.", "smiles": "O + [OH][Y]([OH])(<-[OH2])[O][Hf]([OH])([OH])[OH] >> [OH][Hf]([OH])([OH])[OH] + [OH][Y]([OH])([OH])<-[OH2]", "free_energy_at_25_C_kJ_per_mol": {"ωB97M-V": 10.3, "PBE0-D3(BJ)": 15.0, "r²SCAN-D4": 15.1, "LC-ωPBE-D3(BJ)": 10.7, "CCSD(T)": 18.9, "ωB97M-V in C-PCM": 16.4}, "energy_without_thermal_terms_by_ωB97M-V_kJ_per_mol": 48.4}, "starts_in_the_search": 10681, "series": ["Hf(OH)₃ bound to a metal through O, in which what changes is the group that leaves", "Hf(OH)₃–OY(OH)₂(H₂O) with each etchant"], "structures_ang": {"the separate cluster": ["O -1.178 2.904 -1.616", "Y -1.420 0.974 -0.730", "O -3.422 0.674 -0.019", "O -0.584 -0.833 -1.986", "O -0.055 0.653 0.905", "Hf 1.293 -0.654 1.271", "O 3.060 0.220 1.667", "O 1.362 -1.719 -0.466", "O 0.798 -1.806 2.838", "H -0.500 3.577 -1.472", "H -4.182 1.254 -0.157", "H 0.195 -1.253 -1.506", "H -0.315 -0.702 -2.908", "H 3.261 1.152 1.500", "H 1.769 -2.592 -0.559", "H -0.083 -1.849 3.236"], "the reactants' complex": ["O -1.558 2.960 1.412", "Y -0.024 1.928 0.269", "O -1.682 0.850 -1.089", "O 1.364 1.008 -1.502", "O 0.122 -0.102 1.296", "Hf 0.025 -2.182 0.632", "O 1.660 -2.354 1.923", "O 1.104 -1.505 -1.081", "O 0.228 -4.107 -0.109", "O -1.731 -1.635 -0.475", "O 1.732 2.805 1.165", "O -1.261 -2.857 2.118", "O -0.212 3.653 -1.452", "H -1.446 3.637 2.092", "H -1.605 0.930 -2.050", "H 1.311 -0.010 -1.385", "H 2.304 1.237 -1.455", "H 2.032 -3.235 2.059", "H 1.086 -2.035 -1.889", "H -2.585 -1.831 -0.064", "H 0.830 -4.284 -0.844", "H -1.735 -0.156 -0.885", "H 2.689 2.720 1.084", "H -2.211 -2.956 1.970", "H -1.041 4.157 -1.478", "H 0.644 -0.028 2.109", "H -0.037 3.395 -2.372"], "saddle 1": ["O -1.043 -1.754 -0.136", "Y -0.818 -0.254 1.762", "O -0.608 -2.011 3.027", "O -3.279 -0.574 1.649", "O 1.285 0.106 1.236", "Hf 1.809 0.259 -1.925", "O 0.444 1.831 -1.625", "O 2.520 -1.223 -0.746", "O 3.297 1.595 -1.424", "O 2.440 -0.021 -3.829", "O -1.178 1.288 3.271", "O 0.036 -0.827 -2.315", "O -1.469 1.318 0.054", "H -0.624 -1.422 -1.000", "H -1.220 -2.713 3.281", "H -3.751 -0.523 2.496", "H -3.574 -1.405 1.244", "H 0.836 2.681 -1.381", "H 2.205 -0.965 0.157", "H 3.243 0.431 -4.124", "H 3.245 2.553 -1.540", "H -0.676 -0.401 -2.810", "H -1.207 1.138 4.225", "H -0.698 -2.648 0.003", "H -2.281 1.152 -0.446", "H 1.812 0.861 1.526", "H -0.748 1.529 -0.629"], "the products' complex": ["O -2.162 -1.136 -0.327", "Y -2.091 0.020 1.741", "O -2.633 -1.708 2.853", "O -1.603 1.748 0.155", "O -0.006 0.275 2.407", "Hf 1.665 -0.135 -1.580", "O 0.089 1.288 -1.720", "O 3.123 1.291 -1.890", "O 3.122 -1.552 -1.099", "O 1.422 -0.665 -3.543", "O -3.466 1.474 2.588", "O 0.301 -1.576 -0.857", "O 1.706 0.623 0.578", "H -1.189 -1.354 -0.583", "H -2.879 -2.530 3.287", "H -0.926 1.588 -0.597", "H -1.425 2.636 0.499", "H -0.337 1.389 -2.582", "H 4.056 1.189 -1.660", "H 1.795 -0.135 -4.259", "H 4.056 -1.325 -1.192", "H 0.610 -2.364 -0.391", "H -4.042 1.258 3.333", "H -2.636 -1.980 -0.322", "H 2.092 1.499 0.723", "H 0.355 -0.286 3.107", "H 1.002 0.469 1.332"]}, "run_times": ["search by a learned potential (OrbMol-v2) plus a model of solvation (27 atoms): 637 s on 32 vCPUs (AMD EPYC).", "convergence of saddles, with the descents to their ends, by B3LYP-D4 in C-PCM water, in PySCF, 2 runs (27 atoms): 720 to 984 s each on 16 vCPUs (AMD EPYC, Intel Xeon).", "relaxation of the lowest candidates by B3LYP-D4 in C-PCM water, in PySCF, 4 runs (27 atoms): 392 to 765 s each on 16 vCPUs (AMD EPYC, Intel Xeon).", "search by a learned potential (OrbMol-v2) plus a model of solvation, 5 runs (11 to 27 atoms): 147 to 877 s each on 16 vCPUs (AMD EPYC, Intel Xeon).", "vibrations by B3LYP-D4 in C-PCM water, in PySCF, 3 runs (27 atoms): 687 to 744 s each on 32 vCPUs (AMD EPYC).", "def2-TZVPD single points in PySCF, in four functionals in SMD water, and in ωB97M-V also in C-PCM and a vacuum, 6 runs (27 atoms): 669 to 1,186 s each on 8 vCPUs (AMD EPYC, Intel Xeon).", "relaxation of the lowest candidates by B3LYP-D4 in C-PCM water, in PySCF (16 atoms): 444 s on 8 vCPUs (AMD EPYC).", "vibrations by B3LYP-D4 in C-PCM water, in PySCF (16 atoms): 300 s on 16 vCPUs (AMD EPYC).", "relaxation of the lowest candidates by B3LYP-D4 in C-PCM water, in PySCF, 4 runs (3 to 11 atoms): 17 to 189 s each on 4 vCPUs (AMD EPYC).", "vibrations by B3LYP-D4 in C-PCM water, in PySCF, 4 runs (3 to 11 atoms): 7 to 194 s each on 4 vCPUs (AMD EPYC).", "search by a learned potential (OrbMol-v2) plus a model of solvation, 3 runs (3 to 10 atoms): 10 to 290 s each on 4 vCPUs (AMD EPYC).", "def2-TZVPD single points in PySCF, in four functionals in SMD water, and in ωB97M-V also in C-PCM and a vacuum, 5 runs (3 to 16 atoms): 18 to 366 s each on 4 vCPUs (AMD EPYC)."]}